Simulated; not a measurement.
{"title": "PH₃(g) + Cl* → PH₂* + HCl(g), at a surface Al atom on AlAs(110)", "sort": "exchange with a surface group", "process": "epitaxy on AlAs from the vapour, or its doping, pretreatment or contamination", "equation": "PH₃(g) + Cl* → PH₂* + HCl(g)", "surface": "AlAs(110): unreconstructed, and the face of cleavage rather than the usual one of growth. It is clean but for the reacting site. The site is two bonded surface atoms (Al and As), of which the first bears Cl and the second H. The step takes place at the first of those two atoms. In the equation, * marks a group on the surface.", "molecules": ["phosphine"], "series": [{"series": "exchange with a surface group, as the reaction changes (crystal: AlAs; face: (110); cover of the other sites: none; other atom's group: H; at a surface Al atom)", "what_changes": "the reaction", "here": "PH₃(g) + Cl* → PH₂* + HCl(g)"}, {"series": "exchange with a surface group, as the crystal changes (reaction: PH₃(g) + Cl* → PH₂* + HCl(g); face: (110); cover of the other sites: none; other atom's group: H)", "what_changes": "the crystal", "here": "AlAs, at a surface Al atom"}], "method": {"slab": "The slab has 5 atomic layers, and was built at the bulk's r²SCAN+rVV10 lattice constants. Its lowest layer is held, as is the underside's ending of H. The top's reconstruction and cover were chosen, and weren't tested against others. For this record DFT relaxed all but the 24 held atoms of the slab's 74 (Al₃₀As₃₀H₁₃Cl), in a periodic cell of 12.02 by 11.33 Å at 90° (1.36 nm²) that is 25 Å high. Any DFT that went into making the slab beforehand, as for its lattice constants, was done in our DFT code, another plane-wave PAW code.", "dft": "Plane-wave PAW DFT in VASP 6.6.1, with a cutoff of 500 eV, a 2×2 mesh of k-points shifted from Γ by 0.5 and 0.5 of a step, Gaussian smearing of 0.02 eV and a dipole correction. Each gas is one molecule in a box, at the same cutoff. The PAW datasets are VASP's Al, As_d, Cl_h, H_GW and P_h, whose projectors are applied in real space on slabs. Structures were converged on r²SCAN+rVV10's own forces, to 0.03 eV/Å unless a doubt says otherwise, by our optimiser, in which a learned potential only chooses the next point. Each energy is then a single point from a fresh start, with its total moment held at a whole number. Where a closed shell on a slab had orbitals that polarise easily, or a narrow gap, a start with opposed moments was tried too, and a triplet if that won, if the gap was narrow or, in r²SCAN+rVV10, if one atom had filled and empty levels close together. A molecule with a small gap was tried at other total moments. Other methods began from r²SCAN+rVV10's moments, and on a slab kept an open shell's total. The lowest state is given, and that search can miss a lower one. The values in HSE06-D3(BJ), rev-vdW-DF2 and RPBE are such single points on r²SCAN+rVV10's structures, and not those methods' own minima or saddles. RPBE has no dispersion term, so can put a state that dispersion binds, as it does a large adsorbed molecule, far too high. Short launches in RPBE start each run, seed its spins, and print the charges of r²SCAN+rVV10's orbitals, which they then hold still. Their energies and forces, of which VASP can warn, aren't used.", "search": "Paths were searched with the potential PET-MAD (PET-MAD-S 1.6, learned from r²SCAN without spin), with D3(BJ) added. From 3 choices of reacting atoms it relaxed 80 poses with the bonds half made, tried to climb from 4 of them to saddles, and drove the bonds from 10 other starts, and found 8 paths, repeats included. A first search, which drew the gas to the group's own site, gave a higher path. This one drew it to the bare atoms beside that site. One of the lowest paths was then tried in DFT. A lower path, or another reaction altogether, may exist. Any barrier between the gas and the path's start wasn't searched for in DFT.", "zero_point_terms": "They are harmonic, from the vibrations of 13 atoms at and around the reacting bonds, with all the others held. Each is for r²SCAN+rVV10's own states, and needn't suit a method whose value is between others. DFT's are from central differences of 0.03 Å, which soften the turning of an X–H, so that a free H₂'s or HF's reads up to about 200i cm⁻¹. "}, "known_errors": ["This sort of step hasn't been checked against measurements. Where 17 of our saddles' energies from the gas were set against experiments, mostly for small molecules on silicon and metals, r²SCAN+rVV10 was off by 0.38 eV on average (70% of their mean size), and too low in 16. On the same structures the error was 0.30 eV (55%) in rev-vdW-DF2, 0.28 eV (51%) in RPBE. These checks, and any counts of repeated searches, are from calculations in our DFT code, another code. On our DFT code's structures for 81 cases, VASP's barriers and energies differed from that code's by a mean 0.016 eV in r²SCAN+rVV10 (1.4% of their mean size), by 0.009 eV or less in HSE06-D3(BJ) and RPBE (under 1%), and by 0.031 eV in rev-vdW-DF2 (3%). In the 38 quickest of 64 cases that were repeated whole, r²SCAN+rVV10's values differed by a median 0.013 eV (1%). But three of those searches ended with another path or site, and had values up to fourfold, or 1.5 eV, apart.", "In 94 random steps of this kind, a second search with two to four times the tries found a path more than 0.1 eV lower, or one with no barrier, in 6, where barriers averaged 1.0 eV. Six slower ones hadn't ended, and neither search can find a mechanism that wasn't among its routes.", "In our DFT code, a finer k-mesh moved barriers and reaction energies by under 0.01 eV on average (under 1%), and by 0.17 eV at most.", "Energies are electronic ones, extrapolated to no smearing, with no zero-point, thermal or entropy terms and no spin–orbit coupling. They hold for this slab and coverage, and the slab's size wasn't varied for this case."], "doubts": ["Some of these results are doubtful; see the notes after them."], "reacting_bonds": {"site_and_mechanism": "the molecule's H atom bonds to the surface group's Cl atom, and the rest of the molecule stays on the surface", "bonds_to_form": ["H76–Cl74"], "bonds_to_break": ["P75–H76"], "pairs_that_the_search_drew_together": ["P75–Al7"], "bonds_free_to_break_or_stay": ["Al8–Cl74"]}, "outcome": "No saddle was found. The atoms were dragged into the product's bonding, and fell out of it when they were let go. So as far as it was followed, the step needs only the rise to the products apart. The rest of the way to the gas wasn't calculated.", "values": [{"quantity": "rise with no saddle", "definition": "The energy of the products apart less that of the path's start. r²SCAN+rVV10 found no saddle on the way. The other methods didn't test for one.", "eV": {"r²SCAN+rVV10": 2.4, "HSE06-D3(BJ)": 2.4, "rev-vdW-DF2": 2.18, "RPBE": 1.68}, "agreement": "The slab's 3 methods with dispersion span 0.22 eV, or 9% of r²SCAN+rVV10's value.", "zero_point_term_to_add_eV": {"r²SCAN+rVV10": -0.12}}, {"quantity": "adsorption energy", "definition": "The energy of the path's start less that of the reactants apart. It's negative where the gas binds, before it reacts. Only places near the reacting sites were searched.", "eV": {"r²SCAN+rVV10": -1.25, "HSE06-D3(BJ)": -1.39, "rev-vdW-DF2": -1.1, "RPBE": -0.58}, "agreement": "The slab's 3 methods with dispersion agree on the sign, and span 0.29 eV, or 23% of r²SCAN+rVV10's value. RPBE, without dispersion, has the same sign as r²SCAN+rVV10.", "zero_point_term_to_add_eV": {"r²SCAN+rVV10": 0.08}}, {"quantity": "reaction energy", "definition": "The energy of the products apart less that of the reactants apart. It's negative where the step releases energy. The surface after was relaxed from this path's end, and may not be in its lowest form.", "eV": {"r²SCAN+rVV10": 1.16, "HSE06-D3(BJ)": 1.01, "rev-vdW-DF2": 1.08, "RPBE": 1.1}, "agreement": "The slab's 3 methods with dispersion agree on the sign, and span 0.15 eV, or 13% of r²SCAN+rVV10's value. RPBE, without dispersion, has the same sign as r²SCAN+rVV10.", "zero_point_term_to_add_eV": {"r²SCAN+rVV10": -0.04}}], "notes": ["A separate search over sites and conformers found no product of this equation alone that lies more than 0.05 eV below this path's.", "HSE06-D3(BJ)'s exact exchange is on VASP's coarser grid (PRECFOCK = Fast). "], "states": {"about": "All of these are r²SCAN+rVV10's, unless a key names another method. An atom's number is its place in the cell, and a bonded neighbour is any atom within about 1.3 times the sum of the covalent radii, which at a saddle can be a mere contact. Energies count from the surface before the step, with any arriving gas far away. Stiff vibrations are the harmonic ones above 1300 cm⁻¹, of the atoms around the reacting bonds alone. A slab's gap and edges are those of the whole thin slab at its k-points, surface states and underside included, so they aren't the material's own. Those points omit Γ, so they can overstate even the slab's gap, and serve only to compare states. Where a molecule has no bound empty level, its LUMO is a state of its box. The dipole is the whole cell's, and is positive where its positive end is on top. Bader's charges are from VASP's smooth valence density, in basins that critic2 found, and in tests lay up to 0.23 e from those of our DFT code (about 6% of Si's, and 10% of H's). ", "in_order": [{"state": "the surface before the step", "is": "a minimum", "lengths_Å": {"Al8–Cl74": 2.12}, "stiff_vibrations_per_cm": [2197], "bonded_neighbours_Å": {"Al7": "As6 2.37, As19 2.39, As4 2.44", "Al8": "Cl74 2.12, As5 2.43, As20 2.46, As4 2.53", "Cl74": "Al8 2.12"}, "bader_charges_e": {"Al7": 1.89, "Al8": 2.12, "Cl74": -0.82}, "gap_eV": {"r²SCAN+rVV10": 1.91, "HSE06-D3(BJ)": 2.27}, "band_edges_from_the_vacuum_eV": {"r²SCAN+rVV10": {"highest_filled": -5.97, "lowest_empty": -4.06}, "HSE06-D3(BJ)": {"highest_filled": -6.17, "lowest_empty": -3.89}}, "dipole_e_Å": -0.09}, {"state": "the arriving gas", "is": "a molecule of PH₃", "lengths_Å": {"P75–H76": 1.42}, "stiff_vibrations_per_cm": [2391, 2400, 2401], "bonded_neighbours_Å": {"P75": "H76 1.42, H78 1.42, H77 1.42", "H76": "P75 1.42"}, "bader_charges_e": {"P75": 1.35, "H76": -0.45}, "homo_lumo_gap_eV": {"r²SCAN+rVV10": 6.75, "HSE06-D3(BJ)": 6.92}}, {"state": "the path's start", "is": "a minimum", "energy_eV": -1.25, "lengths_Å": {"H76–Cl74": 3.53, "P75–H76": 1.41, "P75–Al7": 2.46, "Al8–Cl74": 2.15}, "stiff_vibrations_per_cm": [2183, 2389, 2457, 2472], "bonded_neighbours_Å": {"Al7": "As6 2.41, As19 2.43, As4 2.47, P75 2.46", "Al8": "Cl74 2.15, As5 2.43, As20 2.46, As4 2.51", "Cl74": "Al8 2.15", "P75": "H77 1.41, H76 1.41, H78 1.41, Al7 2.46", "H76": "P75 1.41"}, "bader_charges_e": {"Al7": 2.0, "Al8": 2.11, "Cl74": -0.83, "P75": 1.2, "H76": -0.41, "sum over the atoms from the gas": -0.01}, "gap_eV": {"r²SCAN+rVV10": 1.98, "HSE06-D3(BJ)": 2.35}, "dipole_e_Å": 0.37}, {"state": "the path's end", "is": "no minimum, but the point to which the atoms were dragged", "energy_eV": 1.0, "lengths_Å": {"H76–Cl74": 1.28, "P75–H76": 3.11, "P75–Al7": 2.36, "Al8–Cl74": 5.11}}, {"state": "the surface after the step", "is": "a minimum", "lengths_Å": {"P75–Al7": 2.35}, "stiff_vibrations_per_cm": [2188, 2341, 2370], "bonded_neighbours_Å": {"Al7": "P75 2.35, As6 2.45, As19 2.48, As4 2.55", "Al8": "As5 2.37, As20 2.39, As4 2.44", "P75": "H78 1.42, H77 1.43, Al7 2.35"}, "bader_charges_e": {"Al7": 2.0, "Al8": 1.89, "P75": 0.23}, "gap_eV": {"r²SCAN+rVV10": 1.85, "HSE06-D3(BJ)": 2.24}, "band_edges_from_the_vacuum_eV": {"r²SCAN+rVV10": {"highest_filled": -5.81, "lowest_empty": -3.95}, "HSE06-D3(BJ)": {"highest_filled": -6.04, "lowest_empty": -3.8}}, "dipole_e_Å": 0.0}, {"state": "the leaving gas", "is": "a molecule of HCl", "lengths_Å": {"H76–Cl74": 1.28}, "stiff_vibrations_per_cm": [2978], "bonded_neighbours_Å": {"Cl74": "H76 1.28", "H76": "Cl74 1.28"}, "bader_charges_e": {"Cl74": -0.3, "H76": 0.3}, "homo_lumo_gap_eV": {"r²SCAN+rVV10": 7.79, "HSE06-D3(BJ)": 8.3}}]}, "structures": {"about": "Positions in Å of the reacting groups and the atoms that hold them, with the vacuum along +z. The slab is periodic in its plane, so two bonded atoms may be printed a cell apart. The minima and saddles are r²SCAN+rVV10's.", "the path's start": "As4 2.02 4.24 15.12; As5 6.00 3.98 15.53; As6 -2.03 3.97 15.53; Al7 -0.16 5.42 15.10; Al8 4.15 5.55 15.32; As19 0.00 7.03 13.28; As20 4.01 6.99 13.33; Cl74 3.86 6.67 17.13; P75 0.10 6.71 17.18; H76 0.60 5.96 18.26; H77 -1.08 7.25 17.73; H78 0.96 7.83 17.15", "the surface after the step": "As4 1.97 4.28 15.15; As5 6.04 3.97 15.53; As6 -2.01 3.97 15.52; Al7 -0.19 5.60 15.40; Al8 4.17 5.26 14.83; As19 -0.01 6.98 13.35; As20 4.01 7.06 13.26; P75 0.15 6.76 17.42; H77 0.03 5.53 18.14; H78 -1.23 7.06 17.57"}, "notes_on_the_results": {"doubts": ["The fragment ends on a neighbouring Al atom, and the group's own site is bare, so the reaction energy includes any difference between those sites."]}, "run_times": ["relaxations with the learned potential PET-MAD and D3(BJ) (74 atoms): 22 s on 8 vCPUs (Intel Xeon).", "search for the step's paths with the learned potential PET-MAD and D3(BJ), 2 runs (78 atoms): 1,195 to 1,206 s each on 16 vCPUs (AMD EPYC, Intel Xeon).", "r²SCAN+rVV10 relaxation in VASP, with the learned potential PET-MAD choosing the steps, 13 runs (74 to 78 atoms): 463 to 1,156 s each on 32 vCPUs (AMD EPYC, Intel Xeon).", "r²SCAN+rVV10 single point in VASP, after a rough start in RPBE, 20 runs (74 to 78 atoms): 341 to 1,434 s each on 32 vCPUs (AMD EPYC, Intel Xeon).", "r²SCAN+rVV10 relaxation of a molecule in VASP, with the learned potential PET-MAD choosing the steps, 3 runs (2 to 4 atoms): 52 to 144 s each on 8 vCPUs (AMD EPYC).", "r²SCAN+rVV10 single point of a molecule in VASP, after a rough start in RPBE, 3 runs (2 to 4 atoms): 85 to 100 s each on 8 vCPUs (AMD EPYC).", "r²SCAN+rVV10 search for saddles and their ends in VASP, with the learned potential PET-MAD choosing the steps, 2 runs (78 atoms): 11,106 to 55,410 s each on 32 vCPUs (AMD EPYC).", "rev-vdW-DF2 single point of a molecule in VASP, after a rough start in RPBE, 3 runs (2 to 4 atoms): 32 to 56 s each on 8 vCPUs (AMD EPYC, Intel Xeon).", "RPBE single point of a molecule in VASP, after a rough start in RPBE, 3 runs (2 to 4 atoms): 15 to 32 s each on 8 vCPUs (AMD EPYC, Intel Xeon).", "HSE06-D3(BJ) single point of a molecule in VASP, after a rough start in RPBE, 3 runs (2 to 4 atoms): 20 to 37 s each on 8 vCPUs (AMD EPYC, Intel Xeon).", "rev-vdW-DF2 single point in VASP, after a rough start in RPBE, 9 runs (74 to 78 atoms): 550 to 893 s each on 32 vCPUs (AMD EPYC, Intel Xeon).", "RPBE single point in VASP, after a rough start in RPBE, 9 runs (74 to 78 atoms): 325 to 568 s each on 32 vCPUs (AMD EPYC, Intel Xeon).", "HSE06-D3(BJ) single point in VASP, after a rough start in RPBE, 9 runs (74 to 78 atoms): 2,428 to 9,625 s each on 32 vCPUs (AMD EPYC, Intel Xeon).", "r²SCAN+rVV10 force constants by finite differences in VASP, 10 runs (74 to 78 atoms): 3,537 to 11,621 s each on 32 vCPUs (AMD EPYC, Intel Xeon).", "r²SCAN+rVV10 force constants by finite differences in VASP, 3 runs (2 to 4 atoms): 191 to 666 s each on 8 vCPUs (AMD EPYC, Intel Xeon).", "search for the lowest product with the learned potential PET-MAD and D3(BJ) (78 atoms): 189 s on 16 vCPUs (AMD EPYC)."]}